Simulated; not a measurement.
{"formula": "C11H11F3N2O3S", "space_group": "P-1", "property": "spin–orbit splittings at the band edges", "method": {"name": "r²SCAN with spin–orbit coupling", "program": "dft", "known_error": "In our tests on 11 semiconductors with no atom heavier than tellurium, r²SCAN's split-off energies were typically 5% under the measured ones (in Carrier and Wei, arXiv:cond-mat/0403409), while its gaps are usually too narrow, and its spin splittings have had only one test against measurement (Sakano et al., arXiv:1205.3005)."}, "notes": ["The bands, and so the gap, were made self-consistent with spin–orbit coupling, with no atom moved.", "The crystal has an inversion, which with time reversal keeps every level twofold, so no band's spins are split.", "Coordinates of k are in the reciprocal axes of the conventional cell.", "The remaining notes are on the crystal's structure and ground state.", "In a crystal of molecules, the gap in r²SCAN+rVV10 was typically 35 to 45% narrower than by G₀W₀ in our tests."], "structure": {"cell": {"a": 6.096, "b": 8.805, "c": 12.302, "alpha": 102.95, "beta": 101.46, "gamma": 95.91}, "sites": [["C", "2i", 0.0212, 0.3574, 0.3228], ["C", "2i", 0.0204, 0.7226, 0.4822], ["C", "2i", 0.1577, 0.8059, 0.965], ["C", "2i", 0.1606, 0.7924, 0.3179], ["C", "2i", 0.1953, 0.3368, 0.5058], ["C", "2i", 0.1926, 0.704, 0.6681], ["C", "2i", 0.2184, 0.3796, 0.4059], ["C", "2i", 0.2205, 0.9706, 0.3456], ["C", "2i", 0.2159, 0.7452, 0.5679], ["C", "2i", 0.2415, 0.3011, 0.6752], ["C", "2i", 0.3415, 0.2961, 0.7941], ["H", "2i", 0.0743, 0.0255, 0.3167], ["H", "2i", 0.0993, 0.7422, 0.2259], ["H", "2i", 0.2822, 0.0198, 0.4379], ["H", "2i", 0.271, 0.3741, 0.8562], ["H", "2i", 0.3078, 0.7384, 0.3465], ["H", "2i", 0.3089, 0.1771, 0.8063], ["H", "2i", 0.3393, 0.7144, 0.7369], ["H", "2i", 0.3525, 0.0032, 0.303], ["H", "2i", 0.3772, 0.4345, 0.3947], ["H", "2i", 0.3808, 0.7874, 0.5563], ["H", "2i", 0.5233, 0.3346, 0.8137], ["O", "2i", 0.0329, 0.4152, 0.2241], ["O", "2i", 0.1793, 0.4219, 0.0576], ["O", "2i", 0.26, 0.2086, 0.1567], ["N", "2i", 0.0148, 0.2573, 0.6272], ["N", "2i", 0.3554, 0.3489, 0.605], ["S", "2i", 0.1161, 0.3148, 0.1212], ["F", "2i", 0.1314, 0.8688, 0.0696], ["F", "2i", 0.2172, 0.9209, 0.9176], ["F", "2i", 0.3192, 0.7161, 0.972]], "relaxed_in": "r²SCAN+rVV10", "starting_structure": "a measured one from the Crystallography Open Database"}, "values": {"r²SCAN_gap_without_the_coupling_eV": 4.02, "r²SCAN_gap_with_the_coupling_eV": 4.02, "valence_top_at": "near k = (0.25, 0.25, −0.17)", "conduction_bottom_at": "zone-boundary point k = (0.5, 0, 0)", "valence_spin_splitting_meV": 0, "valence_spin_splitting_coefficient_α_eV_Å": 0, "conduction_spin_splitting_meV": 0, "conduction_spin_splitting_coefficient_α_eV_Å": 0}, "ground_state": {"method": "r²SCAN+rVV10", "program": "dft", "energy_above_hull_meV_per_atom": 301, "magnetic_order": "none"}, "notes_on_the_results": {"notes": ["Without the coupling, neither edge is a threefold level that lies clear of the other bands, so no split-off energy is given.", "The remaining notes are on the crystal's structure and ground state.", "Its volume ends 6% smaller than in the measured structure from which it began. The calculation leaves out thermal and zero-point expansion."]}, "run_times": {"this_property": ["r²SCAN single point, 2 runs (62 atoms): 13 s (72 k-points) and 15 s (16 k-points) on 16 vCPUs.", "r²SCAN single point with band energies, 3 runs (62 atoms, 16 k-points): from 10 s (bands at 15 k-points) to 68 s (bands at 86 k-points) on 16 vCPUs, summing to 95 s.", "r²SCAN+SOC single point with band energies (62 atoms, 16 k-points, with a search for the band edges over many further k-points): 42 s on 16 vCPUs (AMD EPYC).", "Together these used 44 vCPU-minutes."]}}